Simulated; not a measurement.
{"formula": "La2Mo2O9", "space_group": "P1", "property": "Seebeck coefficient against doping and temperature", "of": {"carriers": "holes"}, "method": {"name": "Boltzmann equation at a constant relaxation time, on r²SCAN's bands with spin–orbit coupling", "program": "The DFT code and BoltzTraP2 26.3.1", "known_error": "In our only tests with gaps over 1 eV in r²SCAN, on three oxides and TiCoSb, whose gaps reach 2.2 eV, it fell short of all 14 measured coefficients, typically by a third."}, "notes": ["BoltzTraP2 interpolated the bands from 179 k-points that symmetry leaves distinct, and misses further points near the edges by about 1 meV.", "Each mass is that of one parabolic band with as many holes and the same conductivity or Seebeck coefficient.", "While one sign of carrier conducts, the coefficient depends on how the relaxation time changes with energy, and not on its length. The second set of values has scattering in proportion to the density of states, which in doped crystals missed measurements by more, nearly always falling short, and sometimes had the wrong sign.", "The highest power factor is sought among the dopings of 10¹⁷ to 10²¹ per cm³ that give the coefficient the carriers' own sign, and leave the Fermi level within 0.5 eV of the gap.", "Doping only moves the Fermi level in the static crystal's bands, which is crude at 10²¹ per cm³. Phonon drag and polarons are left out, and whether the crystal can be so doped or so heated isn't calculated.", "The remaining notes are on the crystal's structure and ground state.", "In a wide-gap oxide of Ti, V, Nb, Ta, Mo or W, the gap in r²SCAN is typically 0 to 15% below the measured edge of absorption, by our tests."], "caution": "Some of these results are doubtful; see the notes after them.", "structure": {"cell": {"a": 7.049, "b": 7.21, "c": 7.323, "alpha": 93.56, "beta": 90.48, "gamma": 88.6}, "sites": [["La", "1a", 0, 0, 0], ["La", "1a", 0.2243, 0.4189, 0.3032], ["La", "1a", 0.5139, 0.2349, 0.8321], ["La", "1a", 0.744, 0.7601, 0.5812], ["Mo", "1a", 0.0463, 0.4173, 0.7728], ["Mo", "1a", 0.1914, 0.9126, 0.4744], ["Mo", "1a", 0.5294, 0.7876, 0.0215], ["Mo", "1a", 0.7017, 0.2966, 0.3609], ["O", "1a", 0.0478, 0.0057, 0.6553], ["O", "1a", 0.1965, 0.3296, 0.9676], ["O", "1a", 0.212, 0.0704, 0.3015], ["O", "1a", 0.2578, 0.3506, 0.6272], ["O", "1a", 0.3657, 0.681, 0.1657], ["O", "1a", 0.3533, 0.9614, 0.9479], ["O", "1a", 0.4094, 0.8444, 0.5642], ["O", "1a", 0.5364, 0.256, 0.1753], ["O", "1a", 0.5798, 0.5974, 0.8576], ["O", "1a", 0.5673, 0.4993, 0.4459], ["O", "1a", 0.6667, 0.1195, 0.5116], ["O", "1a", 0.7178, 0.8383, 0.1839], ["O", "1a", 0.7033, 0.9432, 0.8522], ["O", "1a", 0.8563, 0.2843, 0.8597], ["O", "1a", 0.9132, 0.2711, 0.2247], ["O", "1a", 0.9069, 0.4335, 0.5476], ["O", "1a", 1.02, 0.6583, 0.8346], ["O", "1a", 1.0519, 0.7246, 0.3853]], "relaxed_in": "r²SCAN", "starting_structure": "a calculated one from the Materials Project"}, "values": {"net_doping_per_cm3": [1e+18, 1e+19, 1e+20, 1e+21], "seebeck_coefficient_microvolt_per_K": {"300 K": [683, 485, 288, 91], "600 K": [728, 530, 331, 128], "900 K": [756, 558, 359, 158]}, "seebeck_coefficient_with_scattering_by_density_of_states_microvolt_per_K": {"300 K": [642, 445, 255, 92], "600 K": [710, 512, 314, 111], "900 K": [737, 539, 340, 136]}, "seebeck_coefficient_by_axis_microvolt_per_K": {"best conducting": {"300 K": [691, 492, 295, 92], "600 K": [726, 527, 328, 120], "900 K": [747, 549, 350, 145]}, "second": {"300 K": [632, 434, 238, 82], "600 K": [744, 546, 351, 191], "900 K": [822, 624, 427, 242]}, "third": {"300 K": [633, 435, 240, 83], "600 K": [761, 563, 367, 190], "900 K": [806, 607, 409, 217]}}, "conductivity_over_relaxation_time_1e18_per_ohm_m_s": {"300 K": [0.0083, 0.082, 0.81, 7.0], "600 K": [0.006, 0.06, 0.59, 5.0], "900 K": [0.0042, 0.042, 0.42, 3.6]}, "conductivity_over_relaxation_time_by_axis_1e18_per_ohm_m_s": {"best conducting": {"300 K": [0.022, 0.22, 2.1, 19], "600 K": [0.016, 0.16, 1.6, 13], "900 K": [0.011, 0.11, 1.1, 9.1]}, "second": {"300 K": [0.0018, 0.018, 0.17, 0.92], "600 K": [0.0011, 0.011, 0.11, 0.96], "900 K": [0.00096, 0.0096, 0.096, 0.93]}, "third": {"300 K": [0.0013, 0.013, 0.12, 0.65], "600 K": [0.00088, 0.0088, 0.086, 0.74], "900 K": [0.00076, 0.0076, 0.075, 0.69]}}, "fermi_level_below_the_valence_band_top_eV": {"300 K": [-0.14, -0.08, -0.02, 0.06], "600 K": [-0.34, -0.22, -0.1, 0.04], "900 K": [-0.56, -0.38, -0.2, -0.01]}, "conductivity_mass_in_electron_masses": {"300 K": [3.4, 3.4, 3.5, 4.0], "600 K": [4.7, 4.7, 4.7, 5.6], "900 K": [6.6, 6.7, 6.8, 7.9]}, "seebeck_mass_in_electron_masses": {"300 K": [4.3, 4.3, 4.3, 3.2], "600 K": [3.1, 3.1, 3.0, 2.4], "900 K": [2.6, 2.6, 2.5, 2.2]}, "highest_power_factor_over_relaxation_time_1e10_W_per_m_K2_s": {"300 K": 9.1, "600 K": 10, "900 K": 9.5}, "doping_at_that_power_factor_per_cm3": {"300 K": 4e+20, "600 K": 5e+20, "900 K": 6e+20}, "seebeck_coefficient_at_that_power_factor_microvolt_per_K": {"300 K": 178, "600 K": 193, "900 K": 199}, "gap_of_these_bands_eV": 3.1}, "ground_state": {"method": "r²SCAN", "program": "dft", "energy_above_hull_meV_per_atom": 18, "magnetic_order": "none"}, "notes_on_the_results": {"notes": ["The bands have a gap of 3.10 eV, against a gap of 3.11 eV without spin–orbit coupling. r²SCAN puts empty f bands too low and filled ones too high, so these results would be unreliable if the narrow f bands of La lay near a band edge, which this calculation doesn't tell.", "Within 0.3 eV of their top, the valence bands have maxima at Γ (one valley), at a point near k = (0.3, 0, 0.02) (2 valleys, 0.19 eV lower) and at the zone-boundary point k = (0, 0.5, 0) (one valley, in one spin–orbit branch, 0.21 eV lower). Here k is in the reciprocal axes of the conventional cell. Valleys with a barrier of under 15 meV between them count as one. Where the coupling parts the spins, a valley that is named for a point may lie beside it.", "The values without an axis are for grains of all orientations side by side. In so low a symmetry the axes are the conductivity's principal ones, which are found anew at each doping and temperature. It can conduct under 5% as well along the second and along the third as it does at best, so the coefficient there is of little use.", "The remaining notes are on the crystal's structure and ground state.", "The crystal's relaxation moved far from the starting structure.", "Another structure of this formula, one built by analogy in space group P-1, lies 18 meV per atom below the crystal."]}, "run_times": {"this_property": ["r²SCAN+SOC single point with band energies, 2 runs (26 atoms, 36 k-points): 59 s (bands at 56 k-points) and 2.7 min (bands at 155 k-points) on 16 vCPUs (AMD EPYC).", "BoltzTraP2, band interpolation and Boltzmann transport (26 atoms, 46 bands, 179 irreducible k-points): 12 s on 4 vCPUs (AMD EPYC).", "BoltzTraP2, band interpolation and search for valleys (26 atoms, 46 bands, 179 irreducible k-points): 3 s on 4 vCPUs (AMD EPYC).", "Together these used 60 vCPU-minutes."]}}